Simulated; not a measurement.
{"formula": "Co3Al", "space_group": "Pm-3m", "property": "band gap", "method": {"name": "HSE06, without phonons or spin–orbit coupling", "program": "dft", "known_error": "In our tests HSE06 closed several narrow gaps, of up to 0.3 eV, and an optical one of 0.75 eV. A zero can also be false where the real crystal has a lower symmetry."}, "notes": ["The remaining notes are on the crystal's structure and ground state.", "r²SCAN puts the magnetic metals Cr, Fe and Co too low in energy beside many of their compounds, so one that has been made can seem unstable, most of all where that element is among its competing phases.", "r²SCAN can give a metal moments that are too large, or that the real one lacks, and can choose the wrong order."], "structure": {"cell": {"a": 3.586}, "sites": [["Co", "3c", 0, 0.5, 0.5], ["Al", "1a", 0, 0, 0]], "relaxed_in": "r²SCAN", "starting_structure": "a calculated one from the Open Quantum Materials Database"}, "values": {"band_gap_eV": 0.0}, "ground_state": {"method": "r²SCAN", "program": "dft", "energy_above_hull_meV_per_atom": 107, "band_gap_eV": 0.0, "magnetic_order": "ferromagnetic"}, "notes_on_the_results": {"notes": ["Neither spin has a gap at the Fermi level in HSE06.", "The remaining notes are on the crystal's structure and ground state.", "Another structure of this formula, one built by analogy with a form of Fe₃Al, in space group Fm-3m, lies 63 meV per atom below the crystal."]}, "run_times": {"this_property": ["HSE06 single point with band energies (4 atoms, 500 k-points, bands at 4 k-points, spin-polarised): 12 s on 16 vCPUs (AMD EPYC).", "HSE06 single point (4 atoms, 500 k-points, spin-polarised): 10 s on 16 vCPUs (AMD EPYC).", "Together these used 5.9 vCPU-minutes."]}}